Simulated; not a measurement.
{"series": "Ions by the loss of L from MoClL2 (L neutral), in the gas", "what_changes": "the ligand L", "about": "These values are gathered from the members' own records, and the series may have further members that aren't given here. A pair of members is compared in the methods that have both. The methods disagree on it if two put it in opposite orders, each by more than any stated margin, and it's otherwise too close to tell if one is within that margin. Signs are counted likewise. A percentage is null where the mean size is within the margin. Agreement between methods doesn't show that they're right.", "quantities": [{"quantity": "the threshold at 0 K of dissociative ionisation, in eV", "methods_and_checks": ["A threshold is the least energy that an electron has to bring for the parts at rest, with no barrier or resonance calculated, and a negative one means that the step gives out energy. Single points in PySCF, in a triple-zeta basis with diffuse functions (quadruple zeta for CCSD(T)), on ωB97X-D3(BJ) structures, with a shared spin–orbit shift and, unless the value is vertical, zero-point energy. A member may never have been made. Each ion has the lowest form that any start reached. Other isomers weren't searched for, and may lie lower. The check that follows covers only the members that are marked as within it. On 16 measured thresholds of dissociative ionisation (of halomethanes, three hydrides and three carbonyls), ωB97M-V is off by a mean of 0.25 eV (2.1%), which passes the limit of 3% that was set beforehand, as do its trends."], "members": [{"member": "e⁻ + MoCl(CO)2 → MoCl(CO)⁺ + CO + 2 e⁻ (L = CO, carbonyl)", "note": "The methods disagree on the spin of MoCl(CO)2: the doublet is lower in B2GP-PLYP-D3(BJ), by up to 0.02 eV. The relaxed MoCl(CO)2 is taken as the quartet in every method.", "ωB97M-V": 9.09, "PBE0-D3(BJ)": 9.51, "r²SCAN-D4": 9.69, "B2GP-PLYP-D3(BJ)": 9.42, "CCSD(T)": 9.27}, {"member": "e⁻ + MoCl(PMe3)2 → MoCl(PMe3)⁺ + PMe3 + 2 e⁻ (L = PMe3, trimethylphosphine)", "ωB97M-V": 7.34, "PBE0-D3(BJ)": 7.41, "r²SCAN-D4": 7.36, "B2GP-PLYP-D3(BJ)": 7.59}, {"member": "e⁻ + MoCl(NCMe)2 → MoCl(NCMe)⁺ + MeCN + 2 e⁻ (L = NCMe, acetonitrile)", "note": "MoCl(NCMe)2 has 2 further Mo–C contacts at a bonding distance (1.99 Å). ωB97M-V is 0.41 eV from CCSD(T) for this value, so the main value is unsure. CCSD(T) is unsure, since its triples move it by 0.84 eV for this value.", "ωB97M-V": 8.41, "PBE0-D3(BJ)": 8.79, "r²SCAN-D4": 9.01, "B2GP-PLYP-D3(BJ)": 8.92, "CCSD(T)": 8.82}], "agreement": {"margin": 0.05, "all methods": {"on_each_member's_sign": {"agree": 3, "disagree": 0}, "on_each_pair's_order": {"agree": 3, "disagree": 0}}, "PBE0-D3(BJ) against ωB97M-V": {"on_each_member's_sign": {"agree": 3, "disagree": 0}, "on_each_pair's_order": {"agree": 3, "disagree": 0}, "mean_difference": 0.29, "mean_absolute_difference_as_percent_of_the_mean_size": 3.5, "mean_absolute_difference_in_changes_between_members_as_percent_of_their_mean_size": 20.0}, "r²SCAN-D4 against ωB97M-V": {"on_each_member's_sign": {"agree": 3, "disagree": 0}, "on_each_pair's_order": {"agree": 3, "disagree": 0}, "mean_difference": 0.407, "mean_absolute_difference_as_percent_of_the_mean_size": 4.9, "mean_absolute_difference_in_changes_between_members_as_percent_of_their_mean_size": 33.1}, "B2GP-PLYP-D3(BJ) against ωB97M-V": {"on_each_member's_sign": {"agree": 3, "disagree": 0}, "on_each_pair's_order": {"agree": 3, "disagree": 0}, "mean_difference": 0.363, "mean_absolute_difference_as_percent_of_the_mean_size": 4.4, "mean_absolute_difference_in_changes_between_members_as_percent_of_their_mean_size": 14.9}, "CCSD(T) against ωB97M-V": {"on_each_member's_sign": {"agree": 2, "disagree": 0}, "on_each_pair's_order": {"agree": 1, "disagree": 0}, "mean_difference": 0.295, "mean_absolute_difference_as_percent_of_the_mean_size": 3.4, "mean_absolute_difference_in_changes_between_members_as_percent_of_their_mean_size": 33.8}}}, {"quantity": "the threshold at 0 K of dissociative attachment, with the electron on what remains, in eV", "methods_and_checks": ["A threshold is the least energy that an electron has to bring for the parts at rest, with no barrier or resonance calculated, and a negative one means that the step gives out energy. Single points in PySCF, in a triple-zeta basis with diffuse functions (quadruple zeta for CCSD(T)), on ωB97X-D3(BJ) structures, with a shared spin–orbit shift and, unless the value is vertical, zero-point energy. A member may never have been made. Each ion has the lowest form that any start reached. Other isomers weren't searched for, and may lie lower. Thresholds of attachment aren't checked against measurements."], "members": [{"member": "e⁻ + MoCl(CO)2 → MoCl(CO)⁻ + CO (L = CO, carbonyl)", "note": "The methods disagree on the spin of MoCl(CO)2: the doublet is lower in B2GP-PLYP-D3(BJ), by up to 0.02 eV. The relaxed MoCl(CO)2 is taken as the quartet in every method.", "ωB97M-V": -0.14, "PBE0-D3(BJ)": 0.0, "r²SCAN-D4": 0.05, "B2GP-PLYP-D3(BJ)": 0.13, "CCSD(T)": -0.25}, {"member": "e⁻ + MoCl(PMe3)2 → MoCl(PMe3)⁻ + PMe3 (L = PMe3, trimethylphosphine)", "note": "In the reference determinant of B2GP-PLYP-D3(BJ), MoCl(PMe3)⁻ is a mixture of spins (⟨S²⟩ is 6.79, against 6.00 for a pure quintet), which makes B2GP-PLYP-D3(BJ) less sure. In B2GP-PLYP-D3(BJ), MoCl(PMe3)⁻ slid away from the electronic state that it started in.", "ωB97M-V": 0.45, "PBE0-D3(BJ)": 0.75, "r²SCAN-D4": 0.67, "B2GP-PLYP-D3(BJ)": 1.03}, {"member": "e⁻ + MoCl(NCMe)2 → MoCl(NCMe)⁻ (rearranged) + MeCN (L = NCMe, acetonitrile)", "note": "MoCl(NCMe)2 has 2 further Mo–C contacts at a bonding distance (1.99 Å). MoCl(NCMe)⁻ has 1 stretched or broken Mo–N bond (3.32 Å), 1 stretched or broken C–C bond (3.10 Å) and 2 new Mo–C contacts at a bonding distance (2.14, 2.16 Å). So this value isn't comparable with an intact ion's. That form came from a start with a ligand already split, which anions with most other ligands didn't have. CCSD(T) is unsure, since its triples move it by 0.67 eV for this value.", "ωB97M-V": -0.8, "PBE0-D3(BJ)": -0.3, "r²SCAN-D4": -0.2, "B2GP-PLYP-D3(BJ)": -0.3, "CCSD(T)": -0.58}], "agreement": {"margin": 0.05, "all methods": {"on_each_member's_sign": {"agree": 2, "disagree": 1}, "on_each_pair's_order": {"agree": 3, "disagree": 0}}, "PBE0-D3(BJ) against ωB97M-V": {"on_each_member's_sign": {"agree": 2, "disagree": 0, "too_close_to_tell": 1}, "on_each_pair's_order": {"agree": 3, "disagree": 0}, "mean_difference": 0.313, "mean_absolute_difference_as_percent_of_the_mean_size": 67.6, "mean_absolute_difference_in_changes_between_members_as_percent_of_their_mean_size": 28.8}, "r²SCAN-D4 against ωB97M-V": {"on_each_member's_sign": {"agree": 2, "disagree": 0, "too_close_to_tell": 1}, "on_each_pair's_order": {"agree": 3, "disagree": 0}, "mean_difference": 0.337, "mean_absolute_difference_as_percent_of_the_mean_size": 72.7, "mean_absolute_difference_in_changes_between_members_as_percent_of_their_mean_size": 32.8}, "B2GP-PLYP-D3(BJ) against ωB97M-V": {"on_each_member's_sign": {"agree": 2, "disagree": 1}, "on_each_pair's_order": {"agree": 3, "disagree": 0}, "mean_difference": 0.45, "mean_absolute_difference_as_percent_of_the_mean_size": 97.1, "mean_absolute_difference_in_changes_between_members_as_percent_of_their_mean_size": 24.8}, "CCSD(T) against ωB97M-V": {"on_each_member's_sign": {"agree": 2, "disagree": 0}, "on_each_pair's_order": {"agree": 1, "disagree": 0}, "mean_difference": 0.055, "mean_absolute_difference_as_percent_of_the_mean_size": 35.1, "mean_absolute_difference_in_changes_between_members_as_percent_of_their_mean_size": 50.0}}}]}